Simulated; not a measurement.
{"series": "Selective deposition: MoO₂Cl₂ [dichlorodioxomolybdenum], after each inhibitor, on two surfaces. The first is bare Mo(110), and the second is β-Si₃N₄(0001) with 6.0 OH and 6.0 NH per nm²", "what_changes": "the inhibitor", "about": "These values are gathered from the members' own records, and the series may have further members that aren't given here. A pair of members is compared in the methods that have both. The methods disagree on it if two put it in opposite orders, each by more than any stated margin, and it's otherwise too close to tell if one is within that margin. Signs are counted likewise. A percentage is null where the mean size is within the margin. Agreement between methods doesn't show that they're right.", "quantities": [{"quantity": "the inhibitor's binding energy on the first clean surface less that on the second, in eV, which is negative where the first binds it more strongly", "methods_and_checks": ["Plane-wave PAW DFT, on periodic slabs. Learned potentials quenched any glass and proposed the poses and paths, and r²SCAN+rVV10 refined the lowest, so it gives the structures, bond lengths and charges. The other functionals' energies are single points on those structures, with hybrids only where the slab has a gap. A lower pose or path may exist, and only a few sorts of first reaction were searched. This method's transition states missed our check against measurements: r²SCAN+rVV10 put 18 of 19, mostly of small molecules on silicon and metals, lower against the gas than experiments do, and was off by 0.38 eV on average (76% of their mean size, or 3.7 decades in a rate at 250 °C), and rev-vdW-DF2 by 0.30 eV (59%). A second check judged r²SCAN+rVV10's mean errors by pass marks that we fixed beforehand. Its measurements are mostly of small molecules, and its desorptions mostly of weakly bound ones, near 200 K. The 55 free-energy barriers to desorption from metals were 22% off, mostly too high, which passes, but is no better than guessing one value for all (rev-vdW-DF2 was 30% off, mostly too low, and misses). Without Au and Ag r²SCAN+rVV10's error is 32%, which would miss. The 31 on bare oxides and graphite were 18% off, which passes (rev-vdW-DF2 was 29% off, and misses). The 20 prefactors of desorption were 1.5 decades off, mostly too high, which only just passes, but is no better than guessing one value for all. The 16 free-energy barriers to a first reaction on metals were 26% off, mostly too low, which misses (rev-vdW-DF2 was 26% off, mostly too low, and misses). The 14 free-energy barriers to a layer's decomposition on metals were 51% off, mostly too high, which misses, and is no better than guessing one value for all (rev-vdW-DF2 was 50% off, and misses). The worst was four times too high, in a perfect layer that left its fragments no free site, and 3 more layers gave no value. The 10 chances that a precursor reacts at a collision were 4.2 decades off, too high in 8, which misses, and is no better than guessing one value for all (rev-vdW-DF2 was 4.0 decades off, too high in 8, and misses). About half of those references are our estimates from the dose that saturates a face, whereas the calculation is for its best site. The 12 chances that H₂ or CH₄ reacts at a collision with a metal were 1.6 decades off, too high in 12, which passes (rev-vdW-DF2 was 1.0 decades off, too high in 10, and passes). The 43 full layers' densities were 27% off, which misses. On metals the outcome was right for 42 of 43 molecules that react on heating, and 18 of 27 that leave whole, which misses. Another 5 of its slowest cases hadn't ended. No rate was checked for a precursor of Mo, Ru or Hf, on a native oxide, or for any precursor on a layer. These are calculated steps on ideal slabs, and no forecast of whether or where a film grows, even where the methods agree. A rule that we built on such steps called 22 of 50 published cases of selective deposition rightly (44%), where always saying “no selectivity” gets 25."], "members": [{"member": "SiMe₂(NMe₂)₂ [bis(dimethylamino)dimethylsilane]", "note": "Its binding on Mo(110) has these doubts. The bound molecule comes within 3.0 Å of its periodic image, so its energy includes that contact.", "r²SCAN+rVV10": -0.85, "rev-vdW-DF2": -0.64, "optB88-vdW": -0.32}, {"member": "SiMe₃(NMe₂) [(dimethylamino)trimethylsilane]", "r²SCAN+rVV10": -0.39, "rev-vdW-DF2": -0.18, "optB88-vdW": -0.05}], "agreement": {"margin": 0.05, "all methods": {"on_each_member's_sign": {"agree": 1, "disagree": 0, "too_close_to_tell": 1}, "on_each_pair's_order": {"agree": 1, "disagree": 0}}, "rev-vdW-DF2 against r²SCAN+rVV10": {"on_each_member's_sign": {"agree": 2, "disagree": 0}, "on_each_pair's_order": {"agree": 1, "disagree": 0}, "mean_difference": 0.21, "mean_absolute_difference_as_percent_of_the_mean_size": 33.9, "mean_absolute_difference_in_changes_between_members_as_percent_of_their_mean_size": 0.0}, "optB88-vdW against r²SCAN+rVV10": {"on_each_member's_sign": {"agree": 1, "disagree": 0, "too_close_to_tell": 1}, "on_each_pair's_order": {"agree": 1, "disagree": 0}, "mean_difference": 0.435, "mean_absolute_difference_as_percent_of_the_mean_size": 70.2, "mean_absolute_difference_in_changes_between_members_as_percent_of_their_mean_size": 41.3}}}]}